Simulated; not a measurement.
{"formula": "Y2Pd4GaGe3", "space_group": "P-4m2", "property": "optical response and colour of a metal", "method": {"name": "r²SCAN", "program": "dft", "known_error": "In our tests on 21 metals, its reflectance near 633 nm missed the measured one by 4 percentage points in the median, but by 19 to 28 in copper, TiN and AuAl₂, and in an earlier test by 38 in VN."}, "notes": ["The spectrum is that of independent particles, without local fields or spin–orbit coupling. The free electrons' damping isn't calculated, but taken as 0.1 eV. The transitions between bands are smeared by 0.1 eV, and their lifetimes, which would smooth peaks and dips, are left out.", "A reflectance is a flat surface's at normal incidence, and the colour is that of its mirror reflection in daylight. They and ε are means over polarisations. The film is free-standing and has that mean ε, and the sunlight is AM1.5G. The sphere is far smaller than the wavelength, and a value for a range is a mean over photon energy.", "The lowest plasmon is taken as the first energy at which ε₁ rises through zero with an ε₂ under 2, or under 5 if that zero is sharp. The strongest peak of energy loss can lie far higher. Over 8 eV ε₁ often grazes zero, so the plasmon can be many eV wide, and another zero could have counted. Its energy hasn't been tested against measurement."], "structure": {"cell": {"a": 4.19, "c": 10.372}, "sites": [["Y", "2g", 0, 0.5, 0.2491], ["Pd", "1a", 0, 0, 0], ["Pd", "1b", 0.5, 0.5, 0], ["Pd", "2g", 0, 0.5, 0.6329], ["Ga", "1c", 0.5, 0.5, 0.5], ["Ge", "1d", 0, 0, 0.5], ["Ge", "2g", 0, 0.5, 0.8661]], "relaxed_in": "r²SCAN", "starting_structure": "a calculated one from the Alexandria database"}, "values": {"unscreened_plasma_energy_of_free_electrons_eV": 4.87, "least_unscreened_plasma_energy_over_polarisations_eV": 3.95, "polarisation_of_plasmon_and_onset": "across c", "lowest_plasmon_eV": 14.76, "interband_onset_eV": null, "reflectance_percent": {"450 nm": 40, "550 nm": 52, "633 nm": 61, "650 nm": 60}, "permittivity_at_633_nm": {"ε1": -6.6, "ε2": 14}, "interband_ε2": {"0.5 eV": 72, "0.75 eV": 39, "1 eV": 28, "1.25 eV": 20, "1.5 eV": 14, "2 eV": 13, "3 eV": 7.3, "5 eV": 7.0}, "plasmonic_quality_−ε1/ε2_at_633_nm": 0.48, "colour_CIELAB": {"L*": 78, "a*": 2, "b*": 14, "C*": 14}, "sunlight_absorbed_by_an_opaque_piece_percent": 38, "daylight_through_a_10_nm_film_percent": 38, "width_of_hyperbolic_range_eV": 0.0, "absorption_of_a_small_sphere_in_water_um2_per_um3": {"400 to 700 nm": 26, "700 to 1350 nm": 6.2}, "mean_interband_ε2_from_800_to_2500_nm": 31}, "ground_state": {"method": "r²SCAN", "program": "dft", "energy_above_hull_meV_per_atom": 28, "magnetic_order": "none"}, "notes_on_the_results": {"notes": ["The free electrons' plasma energy is 4.87 eV (5.3 across c and 4.0 along c). The plasmon is given for light polarised across c, where the crystal conducts best. That polarisation's ε₁ first rises through zero at 3.09 eV, but with an ε₂ of 6.9 that is too damped to count as a plasmon. The lowest zero that is sharp, or has little loss, is the plasmon at 14.76 eV.", "Up to 8 eV, the mean ε₂ of the transitions between bands has a local peak of 9.3 at 3.7 eV. For light polarised across c, the ε₂ of the transitions between bands is already over 1 at 0.3 eV, the lowest energy that is looked at, so no onset is given. A clear window, in which it stays under 1 just above the plasmon, is looked for only where the plasmon lies under 5 eV.", "At 633 nm, by axis, ε is −4.9 + 16i across c and −10 + 9.4i along c. Depending on the polarisation, it reflects 57% across c and 69% along c, a contrast of 12 points.", "The absorption of a small sphere of it in water has no strong, clear peak between 0.5 and 5 eV, but rises to 58 μm² per μm³ by 5 eV. The sphere's plasmon needs ε₁ near −3.5 and a small ε₂.", "From 4.69 eV to 6.41 eV, ε₁ is negative for one polarisation and positive for another, and that is the widest of several such stretches. But to count as hyperbolic it has to be larger in size than ε₂ in both, and no such range is 0.05 eV wide. Within that stretch it comes nearest at 5.52 eV, where ε is 1.3 + 6.4i across c and −1.7 + 6.2i along c."]}, "run_times": {"this_property": ["r²SCAN single point with independent-particle optics (10 atoms, 384 k-points, 192-point k-mesh for the optics, 162 bands, k·p interpolation between the k-points): 2.1 min on 4 vCPUs (AMD EPYC)."]}}